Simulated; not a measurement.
{"material": "amorphous B₀.₉Nb₀.₁O₁.₆ on 4H-SiC", "family": "amorphous insulators on GaN and silicon carbide", "design": {"channel": "4H-SiC", "host": "B", "guest": "Nb", "share": 0.1, "nitrogen": 0}, "what": "one periodic stack of amorphous B₀.₉Nb₀.₁O₁.₆ and 4H-SiC(0001), with two interfaces", "formula": "Nb5B41C120H24O86Si120", "method": "Quenched from the melt with the learned potential PET-MAD, and partly relaxed in r²SCAN with the channel's inner planes held. The barriers use this stack's line-up, HSE06 edges for the channel, and dielectric-dependent PBE0 edges for the vibrating glass. The channel is two mirrored halves, whose backs are capped with hydrogen and face each other across a gap.", "check_against_measurements": {"summary": "Barriers for holes were compared with 18 photoemission values from three groups, mostly of simple oxides on GaN. A change of insulator within one group's values was 0.63 eV off, against 1.03 eV for predicting no change, but among the metal oxides alone it was hardly better than predicting no change. Barriers for electrons failed the same check (1.6 eV off, no better than no change), and oxynitrides, the interface's own dipole and the other properties are unchecked.", "properties": {"barrier for holes": {"bar": "missed, with an error in a change of 0.63 eV, where 0.5 was allowed and predicting no change gives 1.03", "least_change_taken_as_resolved": "0.65 eV"}}, "failed": {"barrier for electrons": "an error in a change of 1.63 eV, against a bar of 0.50 and 1.60 for predicting no change"}}, "known_limit": "Against 12 measured cases on GaN and SiC, ten of this method's conduction edges were within about 0.8 eV, as often high as low. MgO's was about 3 eV too low, and that of an oxide of Al and Ti 1.5 eV too high. So a change in the barrier for electrons between insulators was no better than predicting none.", "caveats": ["By our own rule, a cell is partly crystallised if its cations' strongest Bragg peak is over half a perfect crystal's. Glassy ones have 0.15 to 0.4 of it, and some lie between.", "The hybrid's gaps of these glasses can miss those of real films by about 2 eV either way. Silica's is 9.9 eV against a measured 8.9 (Afanas'ev and Stesmans, 2000), and MgO's barriers on GaN are 2.3 eV for holes and 0.1 for electrons, against a measured 1.2 and 2.8 (Supardan and colleagues, 2019)."], "quench_ps": 13.8, "partly_crystallised": false, "strongest_bragg_peak_of_the_cations": 0.148, "barriers_ev": {"electrons": 0.982, "holes": 3.845}, "r2scan_gap_at_one_k_point_ev": 2.3, "largest_force_left_ev_angstrom": 0.145, "structure_from_learned_potential": {"lattice_angstrom": [[9.228, 5.328, 0.0], [-9.228, 5.328, 0.0], [0.0, 0.0, 48.41]], "sites_fractional": [["Si", 0.9974, 0.505, 0.5669], ["Si", 0.1716, 0.8397, 0.5662], ["Si", 0.9985, 0.0038, 0.5667], ["Si", 0.1701, 0.335, 0.5677], ["Si", 0.3336, 0.6658, 0.5663], ["Si", 0.3332, 0.1636, 0.5644], ["Si", 0.4993, 0.5054, 0.5686], ["Si", 0.6638, 0.8381, 0.5657], ["Si", 0.5014, 0.9971, 0.5645], ["Si", 0.6662, 0.3318, 0.5649], ["Si", 0.8323, 0.6621, 0.5655], ["Si", 0.8287, 0.1726, 0.5674], ["C", 0.1664, 0.6693, 0.5541], ["C", 0.3364, 0.0, 0.5517], ["C", 0.1661, 0.1672, 0.5533], ["C", 0.333, 0.4994, 0.5533], ["C", 0.4979, 0.8311, 0.5516], ["C", 0.4997, 0.3369, 0.5545], ["C", 0.6678, 0.6701, 0.5544], ["C", 0.8326, 0.0055, 0.5541], ["C", 0.6647, 0.1661, 0.5519], ["C", 0.8319, 0.4981, 0.5517], ["C", 0.9999, 0.8351, 0.5543], ["C", 0.001, 0.3368, 0.5553], ["Si", 0.1666, 0.6671, 0.5146], ["Si", 0.3339, 0.9996, 0.5134], ["Si", 0.1662, 0.167, 0.5143], ["Si", 0.3333, 0.4996, 0.5145], ["Si", 0.4994, 0.8326, 0.5135], ["Si", 0.4999, 0.3346, 0.5146], ["Si", 0.6663, 0.667, 0.5147], ["Si", 0.8331, 0.0014, 0.5145], ["Si", 0.6665, 0.1664, 0.5136], ["Si", 0.8332, 0.4994, 0.5136], ["Si", 0.0, 0.8339, 0.5146], ["Si", 0.0003, 0.3341, 0.5151], ["C", 0.1667, 0.5, 0.5012], ["C", 0.3333, 0.8333, 0.5012], ["C", 0.1667, 1.0, 0.5012], ["C", 0.3333, 0.3333, 0.5012], ["C", 0.5, 0.6667, 0.5012], ["C", 0.5, 0.1667, 0.5012], ["C", 0.6667, 0.5, 0.5012], ["C", 0.8333, 0.8333, 0.5012], ["C", 0.6667, 1.0, 0.5012], ["C", 0.8333, 0.3333, 0.5012], ["C", 0.0, 0.6667, 0.5012], ["C", 0.0, 0.1667, 0.5012], ["Si", 0.1667, 0.5, 0.4621], ["Si", 0.3333, 0.8333, 0.4621], ["Si", 0.1667, 1.0, 0.4621], ["Si", 0.3333, 0.3333, 0.4621], ["Si", 0.5, 0.6667, 0.4621], ["Si", 0.5, 0.1667, 0.4621], ["Si", 0.6667, 0.5, 0.4621], ["Si", 0.8333, 0.8333, 0.4621], ["Si", 0.6667, 1.0, 0.4621], ["Si", 0.8333, 0.3333, 0.4621], ["Si", 0.0, 0.6667, 0.4621], ["Si", 0.0, 0.1667, 0.4621], ["C", 0.1667, 0.6667, 0.449], ["C", 0.3333, 0.0, 0.449], ["C", 0.1667, 0.1667, 0.449], ["C", 0.3333, 0.5, 0.449], ["C", 0.5, 0.8333, 0.449], ["C", 0.5, 0.3333, 0.449], ["C", 0.6667, 0.6667, 0.449], ["C", 0.8333, 0.0, 0.449], ["C", 0.6667, 0.1667, 0.449], ["C", 0.8333, 0.5, 0.449], ["C", 0.0, 0.8333, 0.449], ["C", 0.0, 0.3333, 0.449], ["Si", 0.1667, 0.6667, 0.41], ["Si", 0.3333, 0.0, 0.41], ["Si", 0.1667, 0.1667, 0.41], ["Si", 0.3333, 0.5, 0.41], ["Si", 0.5, 0.8333, 0.41], ["Si", 0.5, 0.3333, 0.41], ["Si", 0.6667, 0.6667, 0.41], ["Si", 0.8333, 0.0, 0.41], ["Si", 0.6667, 0.1667, 0.41], ["Si", 0.8333, 0.5, 0.41], ["Si", 0.0, 0.8333, 0.41], ["Si", 0.0, 0.3333, 0.41], ["C", 1.0, 0.5, 0.3972], ["C", 0.1667, 0.8333, 0.3972], ["C", 0.0, 0.0, 0.3972], ["C", 0.1667, 0.3333, 0.3972], ["C", 0.3333, 0.6667, 0.3972], ["C", 0.3333, 0.1667, 0.3972], ["C", 0.5, 0.5, 0.3972], ["C", 0.6667, 0.8333, 0.3972], ["C", 0.5, 1.0, 0.3972], ["C", 0.6667, 0.3333, 0.3972], ["C", 0.8333, 0.6667, 0.3972], ["C", 0.8333, 0.1667, 0.3972], ["Si", 1.0, 0.5, 0.358], ["Si", 0.1667, 0.8333, 0.358], ["Si", 0.0, 0.0, 0.358], ["Si", 0.1667, 0.3333, 0.358], ["Si", 0.3333, 0.6667, 0.358], ["Si", 0.3333, 0.1667, 0.358], ["Si", 0.5, 0.5, 0.358], ["Si", 0.6667, 0.8333, 0.358], ["Si", 0.5, 1.0, 0.358], ["Si", 0.6667, 0.3333, 0.358], ["Si", 0.8333, 0.6667, 0.358], ["Si", 0.8333, 0.1667, 0.358], ["C", 0.1667, 0.6667, 0.345], ["C", 0.3333, 0.0, 0.345], ["C", 0.1667, 0.1667, 0.345], ["C", 0.3333, 0.5, 0.345], ["C", 0.5, 0.8333, 0.345], ["C", 0.5, 0.3333, 0.345], ["C", 0.6667, 0.6667, 0.345], ["C", 0.8333, 0.0, 0.345], ["C", 0.6667, 0.1667, 0.345], ["C", 0.8333, 0.5, 0.345], ["C", 0.0, 0.8333, 0.345], ["C", 0.0, 0.3333, 0.345], ["H", 0.1667, 0.6667, 0.3229], ["H", 0.3333, 0.0, 0.3229], ["H", 0.1667, 0.1667, 0.3229], ["H", 0.3333, 0.5, 0.3229], ["H", 0.5, 0.8333, 0.3229], ["H", 0.5, 0.3333, 0.3229], ["H", 0.6667, 0.6667, 0.3229], ["H", 0.8333, 0.0, 0.3229], ["H", 0.6667, 0.1667, 0.3229], ["H", 0.8333, 0.5, 0.3229], ["H", 0.0, 0.8333, 0.3229], ["H", 0.0, 0.3333, 0.3229], ["Si", 0.0031, 0.5033, 0.0004], ["Si", 0.1658, 0.8361, 0.0012], ["Si", 0.0005, 0.9995, 0.0001], ["Si", 0.1658, 0.3338, 1.0], ["Si", 0.327, 0.6649, 0.0005], ["Si", 0.3296, 0.1689, 0.0007], ["Si", 0.5002, 0.5056, 0.0002], ["Si", 0.668, 0.8347, 0.0002], ["Si", 0.4971, 0.0052, 0.9994], ["Si", 0.6633, 0.3371, 0.999], ["Si", 0.8298, 0.6686, 0.0001], ["Si", 0.8308, 0.1686, 0.0001], ["C", 0.1653, 0.6693, 0.0142], ["C", 0.3324, 0.0031, 0.0134], ["C", 0.1642, 0.1679, 0.0138], ["C", 0.3316, 0.5009, 0.0129], ["C", 0.4982, 0.8355, 0.0112], ["C", 0.4983, 0.3365, 0.0126], ["C", 0.6654, 0.6689, 0.0141], ["C", 0.8332, 0.0024, 0.0125], ["C", 0.6647, 0.17, 0.0124], ["C", 0.8331, 0.501, 0.0117], ["C", 0.9979, 0.8328, 0.0132], ["C", 0.9989, 0.3343, 0.0126], ["Si", 0.1663, 0.6671, 0.0525], ["Si", 0.3334, 0.0006, 0.0522], ["Si", 0.1662, 0.1669, 0.0522], ["Si", 0.3331, 0.4999, 0.052], ["Si", 0.4996, 0.8337, 0.0514], ["Si", 0.4999, 0.334, 0.0518], ["Si", 0.6664, 0.6671, 0.0524], ["Si", 0.8335, 0.0004, 0.0518], ["Si", 0.6662, 0.1675, 0.0518], ["Si", 0.8332, 0.5001, 0.0515], ["Si", 0.9995, 0.8331, 0.0521], ["Si", 0.9999, 0.3333, 0.0519], ["C", 0.1667, 0.5, 0.0649], ["C", 0.3333, 0.8333, 0.0649], ["C", 0.1667, 1.0, 0.0649], ["C", 0.3333, 0.3333, 0.0649], ["C", 0.5, 0.6667, 0.0649], ["C", 0.5, 0.1667, 0.0649], ["C", 0.6667, 0.5, 0.0649], ["C", 0.8333, 0.8333, 0.0649], ["C", 0.6667, 1.0, 0.0649], ["C", 0.8333, 0.3333, 0.0649], ["C", 0.0, 0.6667, 0.0649], ["C", 0.0, 0.1667, 0.0649], ["Si", 0.1667, 0.5, 0.104], ["Si", 0.3333, 0.8333, 0.104], ["Si", 0.1667, 1.0, 0.104], ["Si", 0.3333, 0.3333, 0.104], ["Si", 0.5, 0.6667, 0.104], ["Si", 0.5, 0.1667, 0.104], ["Si", 0.6667, 0.5, 0.104], ["Si", 0.8333, 0.8333, 0.104], ["Si", 0.6667, 1.0, 0.104], ["Si", 0.8333, 0.3333, 0.104], ["Si", 0.0, 0.6667, 0.104], ["Si", 0.0, 0.1667, 0.104], ["C", 0.1667, 0.6667, 0.1171], ["C", 0.3333, 0.0, 0.1171], ["C", 0.1667, 0.1667, 0.1171], ["C", 0.3333, 0.5, 0.1171], ["C", 0.5, 0.8333, 0.1171], ["C", 0.5, 0.3333, 0.1171], ["C", 0.6667, 0.6667, 0.1171], ["C", 0.8333, 0.0, 0.1171], ["C", 0.6667, 0.1667, 0.1171], ["C", 0.8333, 0.5, 0.1171], ["C", 0.0, 0.8333, 0.1171], ["C", 0.0, 0.3333, 0.1171], ["Si", 0.1667, 0.6667, 0.156], ["Si", 0.3333, 0.0, 0.156], ["Si", 0.1667, 0.1667, 0.156], ["Si", 0.3333, 0.5, 0.156], ["Si", 0.5, 0.8333, 0.156], ["Si", 0.5, 0.3333, 0.156], ["Si", 0.6667, 0.6667, 0.156], ["Si", 0.8333, 0.0, 0.156], ["Si", 0.6667, 0.1667, 0.156], ["Si", 0.8333, 0.5, 0.156], ["Si", 0.0, 0.8333, 0.156], ["Si", 0.0, 0.3333, 0.156], ["C", 1.0, 0.5, 0.1689], ["C", 0.1667, 0.8333, 0.1689], ["C", 0.0, 0.0, 0.1689], ["C", 0.1667, 0.3333, 0.1689], ["C", 0.3333, 0.6667, 0.1689], ["C", 0.3333, 0.1667, 0.1689], ["C", 0.5, 0.5, 0.1689], ["C", 0.6667, 0.8333, 0.1689], ["C", 0.5, 1.0, 0.1689], ["C", 0.6667, 0.3333, 0.1689], ["C", 0.8333, 0.6667, 0.1689], ["C", 0.8333, 0.1667, 0.1689], ["Si", 1.0, 0.5, 0.208], ["Si", 0.1667, 0.8333, 0.208], ["Si", 0.0, 0.0, 0.208], ["Si", 0.1667, 0.3333, 0.208], ["Si", 0.3333, 0.6667, 0.208], ["Si", 0.3333, 0.1667, 0.208], ["Si", 0.5, 0.5, 0.208], ["Si", 0.6667, 0.8333, 0.208], ["Si", 0.5, 1.0, 0.208], ["Si", 0.6667, 0.3333, 0.208], ["Si", 0.8333, 0.6667, 0.208], ["Si", 0.8333, 0.1667, 0.208], ["C", 0.1667, 0.6667, 0.2211], ["C", 0.3333, 0.0, 0.2211], ["C", 0.1667, 0.1667, 0.2211], ["C", 0.3333, 0.5, 0.2211], ["C", 0.5, 0.8333, 0.2211], ["C", 0.5, 0.3333, 0.2211], ["C", 0.6667, 0.6667, 0.2211], ["C", 0.8333, 0.0, 0.2211], ["C", 0.6667, 0.1667, 0.2211], ["C", 0.8333, 0.5, 0.2211], ["C", 0.0, 0.8333, 0.2211], ["C", 0.0, 0.3333, 0.2211], ["H", 0.1667, 0.6667, 0.2432], ["H", 0.3333, 0.0, 0.2432], ["H", 0.1667, 0.1667, 0.2432], ["H", 0.3333, 0.5, 0.2432], ["H", 0.5, 0.8333, 0.2432], ["H", 0.5, 0.3333, 0.2432], ["H", 0.6667, 0.6667, 0.2432], ["H", 0.8333, 0.0, 0.2432], ["H", 0.6667, 0.1667, 0.2432], ["H", 0.8333, 0.5, 0.2432], ["H", 0.0, 0.8333, 0.2432], ["H", 0.0, 0.3333, 0.2432], ["O", 0.0238, 0.6014, 0.7609], ["O", 0.7343, 0.337, 0.7159], ["B", 0.5563, 0.9004, 0.6124], ["O", 0.068, 0.3384, 0.8807], ["B", 0.54, 0.8371, 0.9064], ["B", 0.5998, 0.4551, 0.8942], ["O", 0.731, 0.5388, 0.8817], ["O", 0.8631, 0.5866, 0.7246], ["O", 0.5644, 0.1852, 0.6826], ["O", 0.6887, 0.0945, 0.7091], ["B", 0.7447, 0.4699, 0.7115], ["B", 0.1171, 0.0371, 0.716], ["O", 0.4792, 0.2572, 0.6451], ["B", 0.4466, 0.0558, 0.9419], ["B", 0.7704, 0.0541, 0.6935], ["O", 0.9919, 0.5162, 0.8798], ["B", 0.0876, 0.2332, 0.7289], ["Nb", 0.8131, 0.1378, 0.9277], ["O", 0.6634, 0.5077, 0.6966], ["B", 0.0619, 0.6644, 0.8793], ["O", 0.833, 0.3066, 0.8379], ["Nb", 0.7198, 0.7199, 0.6911], ["B", 0.3979, 0.6338, 0.7517], ["O", 0.979, 0.4587, 0.8001], ["B", 0.9802, 0.3911, 0.8885], ["B", 0.6936, 0.2838, 0.8367], ["O", 0.9135, 0.0197, 0.6465], ["O", 0.6088, 0.6737, 0.6607], ["O", 0.9817, 0.7289, 0.8857], ["B", 0.2014, 0.5041, 0.7166], ["B", 0.257, 0.0014, 0.6122], ["O", 0.325, 0.9502, 0.9289], ["O", 0.4733, 0.4111, 0.8816], ["O", 0.2624, 0.0284, 0.6396], ["O", 0.2519, 0.2474, 0.6409], ["O", 0.9617, 0.1106, 0.924], ["O", 0.3439, 0.6649, 0.5993], ["B", 0.4323, 0.8766, 0.7558], ["B", 0.1629, 0.6114, 0.9549], ["O", 0.2945, 0.6493, 0.9671], ["O", 0.2026, 0.7426, 0.8721], ["O", 0.3829, 0.9861, 0.8668], ["B", 0.9258, 0.9997, 0.7462], ["O", 0.8041, 0.1867, 0.601], ["B", 0.9475, 0.1555, 0.6552], ["O", 0.5117, 0.8455, 0.6376], ["O", 0.0033, 0.945, 0.7324], ["O", 0.7549, 0.9193, 0.6949], ["O", 0.6673, 0.708, 0.7305], ["O", 0.1161, 0.731, 0.7185], ["O", 0.258, 0.3382, 0.855], ["O", 0.5115, 0.528, 0.9665], ["O", 0.8792, 0.1653, 0.6783], ["O", 0.6471, 0.8542, 0.5993], ["O", 0.6548, 0.3479, 0.9653], ["B", 0.9158, 0.5897, 0.6132], ["B", 0.7184, 0.237, 0.613], ["B", 0.451, 0.1287, 0.8601], ["O", 0.6005, 0.2001, 0.8572], ["Nb", 0.1602, 0.1675, 0.9448], ["O", 0.8071, 0.9114, 0.7607], ["B", 0.664, 0.2059, 0.7023], ["O", 0.8196, 0.1708, 0.9662], ["B", 0.6604, 0.4193, 0.7945], ["O", 0.6736, 0.3183, 0.5985], ["O", 0.1599, 0.18, 0.7137], ["O", 0.367, 0.1913, 0.8565], ["O", 0.2141, 0.7922, 0.6784], ["O", 0.3182, 0.1695, 0.9671], ["O", 0.3224, 0.6166, 0.7279], ["B", 0.3337, 0.1827, 0.6413], ["O", 0.905, 0.7602, 0.6769], ["O", 0.0153, 0.9987, 0.9667], ["B", 0.9245, 0.5118, 0.7811], ["O", 0.3149, 0.5295, 0.6507], ["O", 0.1701, 0.6925, 0.932], ["O", 0.975, 0.1453, 0.7458], ["O", 0.0482, 0.2772, 0.6424], ["O", 0.4327, 0.8114, 0.8885], ["B", 0.84, 0.6645, 0.8937], ["O", 0.9578, 0.8406, 0.6301], ["B", 0.9613, 0.379, 0.8234], ["O", 0.2393, 0.1898, 0.913], ["B", 0.2217, 0.8301, 0.9423], ["O", 0.6431, 0.9797, 0.9136], ["O", 0.1845, 0.3363, 0.601], ["O", 0.4086, 0.9744, 0.7503], ["B", 0.3416, 0.852, 0.8763], ["O", 0.3233, 0.1312, 0.5974], ["O", 0.5507, 0.7271, 0.9184], ["B", 0.3626, 0.311, 0.8649], ["O", 0.4947, 0.0225, 0.9658], ["O", 0.5428, 0.4305, 0.7866], ["O", 0.9278, 0.6154, 0.6413], ["O", 0.8731, 0.3108, 0.9081], ["O", 0.6578, 0.6826, 0.7789], ["O", 0.032, 0.5169, 0.9665], ["B", 0.1654, 0.2902, 0.6281], ["O", 0.4149, 0.5286, 0.7636], ["B", 0.5737, 0.2173, 0.6553], ["B", 0.1728, 0.8556, 0.6986], ["Nb", 0.457, 0.6387, 0.6299], ["O", 0.7882, 0.4922, 0.7801], ["O", 0.64, 0.3326, 0.8165], ["O", 0.607, 0.4383, 0.9236], ["Nb", 0.662, 0.6752, 0.9431], ["O", 0.8326, 0.6323, 0.5985], ["O", 0.4992, 0.5241, 0.602], ["O", 0.1289, 0.3743, 0.7284], ["O", 0.8087, 0.6695, 0.9669], ["B", 0.1603, 0.6719, 0.6946], ["O", 0.5114, 0.9851, 0.5985], ["O", 0.5271, 0.1865, 0.9284], ["O", 0.9968, 0.026, 0.6002], ["O", 0.4553, 0.7711, 0.7637], ["O", 0.9838, 0.5239, 0.6006], ["O", 0.6809, 0.2108, 0.6402], ["B", 0.9545, 0.9635, 0.6258], ["O", 0.802, 0.7274, 0.9141], ["O", 0.1895, 0.8674, 0.5999], ["O", 0.1417, 0.5403, 0.6947], ["O", 0.6787, 0.8304, 0.9663], ["O", 0.1687, 0.328, 0.9659], ["O", 0.1897, 0.9852, 0.7009], ["B", 0.5395, 0.5471, 0.7762], ["B", 0.9287, 0.7393, 0.6496], ["B", 0.9907, 0.6342, 0.7362], ["O", 0.1722, 0.842, 0.9677], ["B", 0.7117, 0.7674, 0.7559], ["O", 0.0822, 0.3747, 0.832], ["B", 0.1372, 0.3509, 0.8558], ["B", 0.594, 0.3229, 0.9396]]}, "structure_after_r2scan": {"lattice_angstrom": [[9.228, 5.328, 0.0], [-9.228, 5.328, 0.0], [0.0, 0.0, 48.41]], "sites_fractional": [["Si", 0.9982, 0.5036, 0.5664], ["Si", 0.1717, 0.8383, 0.5658], ["Si", 0.9981, 0.0007, 0.5665], ["Si", 0.1694, 0.3322, 0.5679], ["Si", 0.3329, 0.6643, 0.566], ["Si", 0.3332, 0.162, 0.5645], ["Si", 0.4995, 0.504, 0.5684], ["Si", 0.6645, 0.8366, 0.5653], ["Si", 0.502, 0.9961, 0.5644], ["Si", 0.6668, 0.3306, 0.5649], ["Si", 0.8331, 0.6613, 0.5653], ["Si", 0.8299, 0.1714, 0.5669], ["C", 0.1668, 0.6683, 0.5539], ["C", 0.337, 0.9991, 0.5516], ["C", 0.1659, 0.1653, 0.5535], ["C", 0.3324, 0.4976, 0.5535], ["C", 0.4979, 0.8299, 0.5516], ["C", 0.4999, 0.3354, 0.5547], ["C", 0.6682, 0.6687, 0.5544], ["C", 0.8331, 0.004, 0.554], ["C", 0.665, 0.165, 0.5518], ["C", 0.8318, 0.4969, 0.5516], ["C", 0.0001, 0.8336, 0.554], ["C", 0.0019, 0.3357, 0.5552], ["Si", 0.1667, 0.667, 0.5145], ["Si", 0.3342, 0.9994, 0.5135], ["Si", 0.1662, 0.1666, 0.5144], ["Si", 0.3332, 0.4992, 0.5146], ["Si", 0.4993, 0.8324, 0.5135], ["Si", 0.4999, 0.3343, 0.5147], ["Si", 0.6665, 0.6668, 0.5146], ["Si", 0.8332, 0.0011, 0.5145], ["Si", 0.6664, 0.1661, 0.5136], ["Si", 0.8331, 0.4991, 0.5136], ["Si", 0.0, 0.8335, 0.5145], ["Si", 0.0005, 0.3339, 0.515], ["C", 0.1667, 0.5, 0.5012], ["C", 0.3333, 0.8333, 0.5012], ["C", 0.1667, 1.0, 0.5012], ["C", 0.3333, 0.3333, 0.5012], ["C", 0.5, 0.6667, 0.5012], ["C", 0.5, 0.1667, 0.5012], ["C", 0.6667, 0.5, 0.5012], ["C", 0.8333, 0.8333, 0.5012], ["C", 0.6667, 1.0, 0.5012], ["C", 0.8333, 0.3333, 0.5012], ["C", 0.0, 0.6667, 0.5012], ["C", 0.0, 0.1667, 0.5012], ["Si", 0.1667, 0.5, 0.4621], ["Si", 0.3333, 0.8333, 0.4621], ["Si", 0.1667, 1.0, 0.4621], ["Si", 0.3333, 0.3333, 0.4621], ["Si", 0.5, 0.6667, 0.4621], ["Si", 0.5, 0.1667, 0.4621], ["Si", 0.6667, 0.5, 0.4621], ["Si", 0.8333, 0.8333, 0.4621], ["Si", 0.6667, 1.0, 0.4621], ["Si", 0.8333, 0.3333, 0.4621], ["Si", 0.0, 0.6667, 0.4621], ["Si", 0.0, 0.1667, 0.4621], ["C", 0.1667, 0.6667, 0.449], ["C", 0.3333, 0.0, 0.449], ["C", 0.1667, 0.1667, 0.449], ["C", 0.3333, 0.5, 0.449], ["C", 0.5, 0.8333, 0.449], ["C", 0.5, 0.3333, 0.449], ["C", 0.6667, 0.6667, 0.449], ["C", 0.8333, 0.0, 0.449], ["C", 0.6667, 0.1667, 0.449], ["C", 0.8333, 0.5, 0.449], ["C", 0.0, 0.8333, 0.449], ["C", 0.0, 0.3333, 0.449], ["Si", 0.1667, 0.6667, 0.41], ["Si", 0.3333, 0.0, 0.41], ["Si", 0.1667, 0.1667, 0.41], ["Si", 0.3333, 0.5, 0.41], ["Si", 0.5, 0.8333, 0.41], ["Si", 0.5, 0.3333, 0.41], ["Si", 0.6667, 0.6667, 0.41], ["Si", 0.8333, 0.0, 0.41], ["Si", 0.6667, 0.1667, 0.41], ["Si", 0.8333, 0.5, 0.41], ["Si", 0.0, 0.8333, 0.41], ["Si", 0.0, 0.3333, 0.41], ["C", 1.0, 0.5, 0.3972], ["C", 0.1667, 0.8333, 0.3972], ["C", 0.0, 0.0, 0.3972], ["C", 0.1667, 0.3333, 0.3972], ["C", 0.3333, 0.6667, 0.3972], ["C", 0.3333, 0.1667, 0.3972], ["C", 0.5, 0.5, 0.3972], ["C", 0.6667, 0.8333, 0.3972], ["C", 0.5, 1.0, 0.3972], ["C", 0.6667, 0.3333, 0.3972], ["C", 0.8333, 0.6667, 0.3972], ["C", 0.8333, 0.1667, 0.3972], ["Si", 1.0, 0.5, 0.358], ["Si", 0.1667, 0.8333, 0.358], ["Si", 0.0, 0.0, 0.358], ["Si", 0.1667, 0.3333, 0.358], ["Si", 0.3333, 0.6667, 0.358], ["Si", 0.3333, 0.1667, 0.358], ["Si", 0.5, 0.5, 0.358], ["Si", 0.6667, 0.8333, 0.358], ["Si", 0.5, 1.0, 0.358], ["Si", 0.6667, 0.3333, 0.358], ["Si", 0.8333, 0.6667, 0.358], ["Si", 0.8333, 0.1667, 0.358], ["C", 0.1667, 0.6667, 0.345], ["C", 0.3333, 0.0, 0.345], ["C", 0.1667, 0.1667, 0.345], ["C", 0.3333, 0.5, 0.345], ["C", 0.5, 0.8333, 0.345], ["C", 0.5, 0.3333, 0.345], ["C", 0.6667, 0.6667, 0.345], ["C", 0.8333, 0.0, 0.345], ["C", 0.6667, 0.1667, 0.345], ["C", 0.8333, 0.5, 0.345], ["C", 0.0, 0.8333, 0.345], ["C", 0.0, 0.3333, 0.345], ["H", 0.1667, 0.6667, 0.3229], ["H", 0.3333, 0.0, 0.3229], ["H", 0.1667, 0.1667, 0.3229], ["H", 0.3333, 0.5, 0.3229], ["H", 0.5, 0.8333, 0.3229], ["H", 0.5, 0.3333, 0.3229], ["H", 0.6667, 0.6667, 0.3229], ["H", 0.8333, 0.0, 0.3229], ["H", 0.6667, 0.1667, 0.3229], ["H", 0.8333, 0.5, 0.3229], ["H", 0.0, 0.8333, 0.3229], ["H", 0.0, 0.3333, 0.3229], ["Si", 0.0032, 0.5012, 0.0003], ["Si", 0.1666, 0.8345, 0.001], ["Si", 0.0014, 0.9978, 0.0002], ["Si", 0.1662, 0.3317, 0.9998], ["Si", 0.3278, 0.663, 0.0003], ["Si", 0.3308, 0.167, 0.0007], ["Si", 0.5014, 0.5027, 0.0002], ["Si", 0.6692, 0.8321, 0.9998], ["Si", 0.4978, 0.0022, 0.9995], ["Si", 0.6643, 0.3342, 0.9995], ["Si", 0.8321, 0.6665, 0.0007], ["Si", 0.831, 0.1658, 0.9999], ["C", 0.1661, 0.6679, 0.014], ["C", 0.3332, 0.0013, 0.0132], ["C", 0.1653, 0.1666, 0.0137], ["C", 0.3325, 0.4992, 0.0126], ["C", 0.4992, 0.8332, 0.0109], ["C", 0.4992, 0.3342, 0.0127], ["C", 0.6664, 0.6669, 0.0141], ["C", 0.8338, 0.0004, 0.0123], ["C", 0.6653, 0.1674, 0.0124], ["C", 0.8338, 0.4986, 0.012], ["C", 0.9995, 0.8317, 0.0133], ["C", 0.9991, 0.3323, 0.0123], ["Si", 0.1664, 0.6669, 0.0524], ["Si", 0.3334, 0.0003, 0.0521], ["Si", 0.1663, 0.1667, 0.0522], ["Si", 0.3332, 0.4996, 0.0518], ["Si", 0.4997, 0.8331, 0.0513], ["Si", 0.4998, 0.3335, 0.0519], ["Si", 0.6665, 0.6667, 0.0523], ["Si", 0.8335, 1.0, 0.0517], ["Si", 0.6663, 0.1669, 0.0517], ["Si", 0.8335, 0.4996, 0.0517], ["Si", 0.9998, 0.833, 0.0521], ["Si", 0.9998, 0.3328, 0.0518], ["C", 0.1667, 0.5, 0.0649], ["C", 0.3333, 0.8333, 0.0649], ["C", 0.1667, 1.0, 0.0649], ["C", 0.3333, 0.3333, 0.0649], ["C", 0.5, 0.6667, 0.0649], ["C", 0.5, 0.1667, 0.0649], ["C", 0.6667, 0.5, 0.0649], ["C", 0.8333, 0.8333, 0.0649], ["C", 0.6667, 1.0, 0.0649], ["C", 0.8333, 0.3333, 0.0649], ["C", 0.0, 0.6667, 0.0649], ["C", 0.0, 0.1667, 0.0649], ["Si", 0.1667, 0.5, 0.104], ["Si", 0.3333, 0.8333, 0.104], ["Si", 0.1667, 1.0, 0.104], ["Si", 0.3333, 0.3333, 0.104], ["Si", 0.5, 0.6667, 0.104], ["Si", 0.5, 0.1667, 0.104], ["Si", 0.6667, 0.5, 0.104], ["Si", 0.8333, 0.8333, 0.104], ["Si", 0.6667, 1.0, 0.104], ["Si", 0.8333, 0.3333, 0.104], ["Si", 0.0, 0.6667, 0.104], ["Si", 0.0, 0.1667, 0.104], ["C", 0.1667, 0.6667, 0.1171], ["C", 0.3333, 0.0, 0.1171], ["C", 0.1667, 0.1667, 0.1171], ["C", 0.3333, 0.5, 0.1171], ["C", 0.5, 0.8333, 0.1171], ["C", 0.5, 0.3333, 0.1171], ["C", 0.6667, 0.6667, 0.1171], ["C", 0.8333, 0.0, 0.1171], ["C", 0.6667, 0.1667, 0.1171], ["C", 0.8333, 0.5, 0.1171], ["C", 0.0, 0.8333, 0.1171], ["C", 0.0, 0.3333, 0.1171], ["Si", 0.1667, 0.6667, 0.156], ["Si", 0.3333, 0.0, 0.156], ["Si", 0.1667, 0.1667, 0.156], ["Si", 0.3333, 0.5, 0.156], ["Si", 0.5, 0.8333, 0.156], ["Si", 0.5, 0.3333, 0.156], ["Si", 0.6667, 0.6667, 0.156], ["Si", 0.8333, 0.0, 0.156], ["Si", 0.6667, 0.1667, 0.156], ["Si", 0.8333, 0.5, 0.156], ["Si", 0.0, 0.8333, 0.156], ["Si", 0.0, 0.3333, 0.156], ["C", 1.0, 0.5, 0.1689], ["C", 0.1667, 0.8333, 0.1689], ["C", 0.0, 0.0, 0.1689], ["C", 0.1667, 0.3333, 0.1689], ["C", 0.3333, 0.6667, 0.1689], ["C", 0.3333, 0.1667, 0.1689], ["C", 0.5, 0.5, 0.1689], ["C", 0.6667, 0.8333, 0.1689], ["C", 0.5, 1.0, 0.1689], ["C", 0.6667, 0.3333, 0.1689], ["C", 0.8333, 0.6667, 0.1689], ["C", 0.8333, 0.1667, 0.1689], ["Si", 1.0, 0.5, 0.208], ["Si", 0.1667, 0.8333, 0.208], ["Si", 0.0, 0.0, 0.208], ["Si", 0.1667, 0.3333, 0.208], ["Si", 0.3333, 0.6667, 0.208], ["Si", 0.3333, 0.1667, 0.208], ["Si", 0.5, 0.5, 0.208], ["Si", 0.6667, 0.8333, 0.208], ["Si", 0.5, 1.0, 0.208], ["Si", 0.6667, 0.3333, 0.208], ["Si", 0.8333, 0.6667, 0.208], ["Si", 0.8333, 0.1667, 0.208], ["C", 0.1667, 0.6667, 0.2211], ["C", 0.3333, 0.0, 0.2211], ["C", 0.1667, 0.1667, 0.2211], ["C", 0.3333, 0.5, 0.2211], ["C", 0.5, 0.8333, 0.2211], ["C", 0.5, 0.3333, 0.2211], ["C", 0.6667, 0.6667, 0.2211], ["C", 0.8333, 0.0, 0.2211], ["C", 0.6667, 0.1667, 0.2211], ["C", 0.8333, 0.5, 0.2211], ["C", 0.0, 0.8333, 0.2211], ["C", 0.0, 0.3333, 0.2211], ["H", 0.1667, 0.6667, 0.2432], ["H", 0.3333, 0.0, 0.2432], ["H", 0.1667, 0.1667, 0.2432], ["H", 0.3333, 0.5, 0.2432], ["H", 0.5, 0.8333, 0.2432], ["H", 0.5, 0.3333, 0.2432], ["H", 0.6667, 0.6667, 0.2432], ["H", 0.8333, 0.0, 0.2432], ["H", 0.6667, 0.1667, 0.2432], ["H", 0.8333, 0.5, 0.2432], ["H", 0.0, 0.8333, 0.2432], ["H", 0.0, 0.3333, 0.2432], ["O", 0.0211, 0.5393, 0.7611], ["O", 0.7438, 0.3187, 0.7157], ["B", 0.5595, 0.8986, 0.6123], ["O", 0.083, 0.3253, 0.8839], ["B", 0.5384, 0.8161, 0.9076], ["B", 0.607, 0.4394, 0.8945], ["O", 0.7371, 0.5248, 0.8819], ["O", 0.8617, 0.5622, 0.7282], ["O", 0.5709, 0.1693, 0.6826], ["O", 0.6881, 0.0729, 0.7097], ["B", 0.75, 0.4505, 0.7123], ["B", 0.1221, 0.9771, 0.7168], ["O", 0.4844, 0.2497, 0.6464], ["B", 0.4488, 0.049, 0.9419], ["B", 0.7755, 0.0345, 0.6955], ["O", 0.0188, 0.5095, 0.8814], ["B", 0.0948, 0.1725, 0.7309], ["Nb", 0.8091, 0.1214, 0.9278], ["O", 0.6734, 0.4901, 0.6967], ["B", 0.0741, 0.6562, 0.8803], ["O", 0.8458, 0.2816, 0.8426], ["Nb", 0.7148, 0.6992, 0.6916], ["B", 0.3993, 0.5707, 0.7547], ["O", 0.9846, 0.4073, 0.8016], ["B", 0.9941, 0.3793, 0.8903], ["B", 0.704, 0.2506, 0.84], ["O", 0.8999, 0.0033, 0.6455], ["O", 0.6021, 0.6607, 0.6622], ["O", 0.986, 0.7117, 0.8861], ["B", 0.2041, 0.4448, 0.7199], ["B", 0.2593, 0.998, 0.6121], ["O", 0.3265, 0.9468, 0.9286], ["O", 0.481, 0.3854, 0.8813], ["O", 0.2675, 0.0243, 0.6396], ["O", 0.2617, 0.2465, 0.6405], ["O", 0.9559, 0.0928, 0.9238], ["O", 0.341, 0.6616, 0.5992], ["B", 0.4127, 0.7974, 0.7605], ["B", 0.1619, 0.6085, 0.9548], ["O", 0.2938, 0.646, 0.9667], ["O", 0.2093, 0.7503, 0.8708], ["O", 0.4364, 0.9659, 0.8658], ["B", 0.9318, 0.9383, 0.7476], ["O", 0.8071, 0.1856, 0.6005], ["B", 0.9457, 0.1386, 0.656], ["O", 0.5146, 0.8422, 0.6376], ["O", 0.0075, 0.8845, 0.733], ["O", 0.7642, 0.9016, 0.698], ["O", 0.646, 0.6702, 0.7307], ["O", 0.1129, 0.6718, 0.7196], ["O", 0.2521, 0.2847, 0.8589], ["O", 0.515, 0.5191, 0.9664], ["O", 0.8833, 0.1463, 0.6801], ["O", 0.6478, 0.8511, 0.5991], ["O", 0.6579, 0.3405, 0.9657], ["B", 0.916, 0.586, 0.6127], ["B", 0.7234, 0.2366, 0.6128], ["B", 0.4687, 0.1061, 0.8647], ["O", 0.6165, 0.2059, 0.8625], ["Nb", 0.1621, 0.1647, 0.9454], ["O", 0.8152, 0.8479, 0.7624], ["B", 0.6693, 0.1872, 0.7022], ["O", 0.8194, 0.1637, 0.9658], ["B", 0.6607, 0.3503, 0.7948], ["O", 0.6764, 0.3168, 0.5986], ["O", 0.1645, 0.12, 0.7148], ["O", 0.3629, 0.1417, 0.8658], ["O", 0.2248, 0.7321, 0.6809], ["O", 0.3211, 0.1675, 0.9668], ["O", 0.324, 0.5594, 0.7311], ["B", 0.3395, 0.1778, 0.6418], ["O", 0.9005, 0.7434, 0.6774], ["O", 0.0169, 0.996, 0.9668], ["B", 0.926, 0.453, 0.782], ["O", 0.3094, 0.5238, 0.6498], ["O", 0.1693, 0.6896, 0.9318], ["O", 0.9821, 0.0841, 0.7477], ["O", 0.0495, 0.2602, 0.6437], ["O", 0.4156, 0.7722, 0.8927], ["B", 0.8453, 0.6487, 0.8944], ["O", 0.9686, 0.8375, 0.6318], ["B", 0.969, 0.3387, 0.8264], ["O", 0.2423, 0.1909, 0.9135], ["B", 0.2222, 0.8269, 0.9422], ["O", 0.6382, 0.9617, 0.913], ["O", 0.181, 0.3276, 0.6014], ["O", 0.377, 0.8841, 0.753], ["B", 0.352, 0.8326, 0.877], ["O", 0.3242, 0.1281, 0.5974], ["O", 0.5613, 0.7115, 0.9183], ["B", 0.3595, 0.2674, 0.8706], ["O", 0.4944, 0.0141, 0.9656], ["O", 0.5429, 0.3616, 0.7872], ["O", 0.925, 0.6055, 0.641], ["O", 0.8772, 0.2963, 0.9078], ["O", 0.6638, 0.6125, 0.7774], ["O", 0.031, 0.5142, 0.9664], ["B", 0.1669, 0.2809, 0.6283], ["O", 0.4165, 0.4624, 0.765], ["B", 0.5804, 0.2103, 0.6558], ["B", 0.1807, 0.7969, 0.7003], ["Nb", 0.4523, 0.635, 0.6292], ["O", 0.7885, 0.4287, 0.7807], ["O", 0.6431, 0.2585, 0.8156], ["O", 0.6144, 0.4297, 0.9239], ["Nb", 0.6703, 0.6656, 0.944], ["O", 0.8363, 0.6341, 0.5985], ["O", 0.4989, 0.5233, 0.602], ["O", 0.1398, 0.3143, 0.7312], ["O", 0.8174, 0.6648, 0.9673], ["B", 0.1638, 0.611, 0.6969], ["O", 0.5142, 0.9834, 0.5985], ["O", 0.5335, 0.1791, 0.9283], ["O", 0.9942, 0.0131, 0.6002], ["O", 0.4479, 0.7013, 0.769], ["O", 0.9844, 0.5214, 0.6001], ["O", 0.6895, 0.2107, 0.6402], ["B", 0.9526, 0.952, 0.6258], ["O", 0.8083, 0.7128, 0.9145], ["O", 0.1915, 0.865, 0.5996], ["O", 0.1419, 0.4785, 0.6981], ["O", 0.6827, 0.8241, 0.9659], ["O", 0.1679, 0.3242, 0.9656], ["O", 0.1976, 0.9267, 0.7021], ["B", 0.5425, 0.4793, 0.7764], ["B", 0.9295, 0.7293, 0.6503], ["B", 0.9873, 0.5861, 0.738], ["O", 0.1725, 0.8397, 0.9673], ["B", 0.7084, 0.7097, 0.756], ["O", 0.0868, 0.3302, 0.8348], ["B", 0.1423, 0.314, 0.8596], ["B", 0.5989, 0.3145, 0.9401]]}, "definitions": "The barrier for holes is the channel's valence edge less the insulator's, and that for electrons is the insulator's conduction edge less the channel's. By our own rule, the glass's valence edge passes over one filled level for every 20 anions, which in oxides usually puts it 0.2 to 0.7 eV under the highest, and with nitrogen can put it further. Its conduction edge passes over up to as many empty levels that are spread over fewer than ten atoms.", "run_times": ["r²SCAN and HSE06 on the channel's crystal (8 atoms): 8 s on 16 vCPUs (Intel Xeon).", "melt, quench and vibrations of the glass with PET-MAD, 6 runs (130 atoms): 2,353 to 3,696 s each on 4 vCPUs (AMD EPYC).", "r²SCAN relaxation of the glass in the DFT code, 6 runs (130 atoms): 389 to 1,082 s each on 16 vCPUs (AMD EPYC, Intel Xeon).", "levels of the glass in the DFT code, once with HSE06 and twice with dielectric-dependent PBE0, 6 runs (130 atoms): 243 to 851 s each on 16 vCPUs (AMD EPYC, Intel Xeon).", "melt and quench of the insulator on the channel with PET-MAD, 10 runs (300 atoms): 945 to 2,465 s each on 16 vCPUs (AMD EPYC).", "r²SCAN relaxation of the stack in the DFT code, 10 runs (396 atoms): 237 to 550 s each on 16 vCPUs (AMD EPYC, Intel Xeon)."]}